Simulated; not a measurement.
{"material": "amorphous Hf₈₂Sc₁₈ oxynitride with 24% N", "nominal_atomic_percent": {"Hf": 30.31, "N": 15.13, "O": 47.91, "Sc": 6.65}, "how_its_cells_were_made": "The learned potential PET-MAD-S 1.6 cooled 6 melts of about 101 atoms (starting temperature 4200 to 4500 K) at 93 to 99 K/ps, with its pressure corrected to DFT's, to 45% of their starting temperature, and then to 300 K in a few ps. VASP, in r²SCAN+rVV10 without spin, then relaxed each glass's atoms and volume at 0 K. Springs kept the hot anions from pairing. So fast a quench leaves more disorder than a real glass has, and the composition may really crystallise or unmix.", "cell": "Number 4 of 6. One cell's values scatter about the glass's.", "atoms_in_the_cell": {"Hf": 30, "N": 15, "O": 48, "Sc": 7}, "structure": {"method": "A learned potential's quench, last relaxed in r²SCAN+rVV10 by our DFT code.", "cubic_cell_side_angstrom": 10.755, "positions_angstrom": {"Hf": [[1.9, 5.98, 4.17], [5.76, 9.37, 0.91], [5.27, 5.91, 7.81], [2.06, 0.36, 6.19], [7.71, 8.55, 6.7], [8.24, 7.38, 9.54], [2.7, 0.78, 0.0], [0.54, 9.05, 10.14], [10.4, 3.88, 3.3], [10.21, 5.87, 6.51], [4.45, 1.13, 3.1], [10.64, 8.6, 4.47], [9.22, 10.35, 1.42], [4.84, 4.92, 3.47], [8.24, 4.1, 9.35], [10.41, 2.08, 10.73], [7.7, 6.24, 3.92], [9.38, 0.89, 5.04], [0.18, 5.68, 9.53], [7.32, 2.49, 2.39], [2.55, 3.65, 8.62], [5.91, 4.95, 0.61], [8.94, 0.35, 8.3], [2.46, 7.46, 7.21], [0.11, 7.07, 1.76], [5.82, 1.62, 10.19], [4.7, 8.53, 5.14], [6.03, 0.64, 6.59], [3.11, 8.41, 2.26], [4.06, 9.65, 8.46]], "N": [[8.0, 10.57, 6.3], [2.97, 1.28, 4.56], [5.41, 2.99, 3.09], [0.91, 4.66, 7.77], [9.38, 2.36, 8.87], [1.03, 5.29, 2.43], [1.38, 7.88, 3.31], [3.94, 7.56, 8.67], [6.87, 3.21, 0.17], [7.7, 1.25, 3.89], [2.97, 9.2, 6.36], [2.19, 10.1, 9.34], [9.24, 5.72, 8.36], [9.74, 10.6, 10.16], [10.01, 7.25, 10.62]], "O": [[0.38, 4.73, 4.97], [6.84, 8.01, 4.78], [6.4, 5.9, 2.41], [0.04, 2.08, 4.12], [9.0, 1.6, 1.42], [0.72, 10.4, 4.81], [4.52, 7.78, 0.89], [5.39, 10.65, 4.8], [0.9, 0.58, 0.96], [9.29, 9.94, 3.68], [3.98, 5.03, 1.53], [3.96, 4.3, 7.37], [7.53, 9.43, 1.9], [7.45, 5.77, 10.46], [6.17, 5.22, 4.97], [4.71, 10.51, 10.23], [10.0, 4.2, 10.62], [8.88, 8.93, 8.31], [1.01, 7.52, 8.67], [6.86, 0.9, 8.6], [8.61, 5.32, 5.47], [4.21, 6.79, 6.22], [1.54, 2.38, 9.99], [9.43, 7.11, 3.22], [3.2, 4.42, 4.52], [6.82, 4.3, 7.86], [2.12, 5.01, 10.2], [8.43, 4.16, 3.01], [5.67, 9.25, 6.95], [9.02, 2.69, 6.07], [10.63, 0.68, 7.01], [5.69, 2.5, 5.99], [5.97, 0.82, 1.39], [3.8, 7.01, 3.72], [4.11, 0.65, 7.34], [5.02, 9.2, 3.02], [2.07, 2.3, 7.07], [6.85, 8.66, 10.25], [0.58, 2.87, 1.82], [3.14, 10.42, 1.88], [6.9, 7.07, 7.84], [1.06, 7.04, 5.76], [4.03, 2.34, 9.87], [3.06, 2.12, 1.84], [10.72, 9.12, 1.48], [9.44, 7.79, 5.91], [1.92, 7.74, 0.65], [4.85, 5.34, 9.72]], "Sc": [[2.23, 3.95, 1.23], [3.71, 2.93, 5.82], [10.67, 2.74, 7.25], [7.29, 3.78, 5.99], [1.44, 1.2, 2.89], [7.14, 10.01, 3.81], [3.41, 6.68, 10.4]]}}, "density": {"method": "The volume that VASP's r²SCAN+rVV10 gave after the learned potential's quench.", "known_error": "It was 4% from the measured density (root mean square) in 45 oxide glasses and dense films.", "g_per_cm3": 8.87}, "thermal_conductivity": {"method": "Calculated by the harmonic theory of Allen and Feldman, in r²SCAN+rVV10 without spin, by our plane-wave PAW DFT code. That relaxed the cell's atoms again at its volume, to 0.003 eV/Å, and found its force constants by perturbation theory, at 500 eV and Γ. They were interpolated to 4×4×4 wavevectors, with the long-ranged forces of the Born charges. A mode's diffusivity sums its couplings to the others by the heat flux, and we gave that sum's delta function a Gaussian's standard deviation of 1.1 meV, which is four spacings of the lower half of the modes. The modes have Bose–Einstein statistics, and the structure is frozen at every temperature. Anharmonicity, the long free paths of sound waves, any electrons' heat and a film's interfaces are left out.", "known_error": "It usually reads low, and it failed its check on films. For about 55 bulk oxide glasses at room temperature, it gave a median 0.8 of the measured value, and 0.65 to 1.1 for eight in ten. About a quarter of those were measured as diffusivities, which we multiplied by our own heat capacities. For 19 oxide and nitride films the median was 0.8 too, but that range was 0.5 to 1.6, and it predicted the changes between one laboratory's films no better than assuming none. In–Zn and In–Ga–Zn oxides read 0.45 to 0.75, and no oxide of Hf or Zr could be checked. Other temperatures are nearly unchecked, and the cold values can be much lower still, as Si₃N₄'s was at 100 K.", "cautions": ["Some of these results are doubtful; see the notes after them."], "at_300_k_w_per_m_k": 0.855, "along_x_y_and_z_at_300_k_w_per_m_k": [0.896, 0.836, 0.834], "by_temperature_w_per_m_k": {"100 K": 0.43, "150 K": 0.588, "200 K": 0.707, "250 K": 0.793, "300 K": 0.855, "400 K": 0.932, "500 K": 0.975, "600 K": 1.0}, "notes_on_the_results": {"cautions": ["In this cell, some interpolated modes away from Γ are imaginary, and are left out."]}}, "dielectric_response": {"method": "Perturbation theory in r²SCAN+rVV10 by our DFT code, on a shifted 2×2×2 mesh, with the ions' part from the harmonic modes at Γ. One soft mode can dominate that part in a cell.", "known_error": "These weren't themselves checked against measurements. In 356 oxide cells both constants were a median 2% above those of a method in VASP, whose static constant erred by about 25% against measured oxides. That one was 1.6 to 1.8 times too high for five of nine films with much La or Zr, and only 0.4 to 0.6 of the four highest measured constants, those of Nb₂O₅, SrTa₂O₆, LaLuO₃ and a bismuth borate.", "electronic_dielectric_constant": 5.24, "static_dielectric_constant": 27.0, "mean_born_charges_e": {"Hf": 5.02, "N": -3.3, "O": -2.66, "Sc": 3.8}}, "run_times": ["r²SCAN+rVV10 relaxation, perturbation theory with a field and Allen–Feldman sums in our DFT code (100 atoms): 856 s on 16 vCPUs (AMD EPYC)."]}